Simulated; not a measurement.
{"formula": "GaOsO4", "space_group": "I4_1md", "property": "optical response and colour of a metal", "method": {"name": "r²SCAN", "program": "dft", "known_error": "In our tests on 21 metals, its reflectance near 633 nm missed the measured one by 4 percentage points in the median, but by 19 to 28 in copper, TiN and AuAl₂, and in an earlier test by 38 in VN."}, "notes": ["The spectrum is that of independent particles, without local fields or spin–orbit coupling. The free electrons' damping isn't calculated, but taken as 0.1 eV. The transitions between bands are smeared by 0.1 eV, and their lifetimes, which would smooth peaks and dips, are left out.", "A reflectance is a flat surface's at normal incidence, and the colour is that of its mirror reflection in daylight. They and ε are means over polarisations. The film is free-standing and has that mean ε, and the sunlight is AM1.5G. The sphere is far smaller than the wavelength, and a value for a range is a mean over photon energy. The dip is the lowest clear local minimum from 390 to 750 nm, and its place is only rough.", "These are the figures of the magnetic order that is given, and can change much with that order. The plasma energy and colour can be far off if the moments are false.", "The remaining notes are on the crystal's structure and ground state.", "The ground state's two gaps alone don't show whether spin–orbit coupling has inverted the bands.", "Without a U, r²SCAN can turn an insulating oxide or halide with moments into a metal.", "The magnetic orders were compared without spin–orbit coupling, which is strong on Os, and can change which is lowest.", "r²SCAN can give a metal moments that are too large, or that the real one lacks, and can choose the wrong order."], "caution": "Some of these results are doubtful; see the notes after them.", "values": {"unscreened_plasma_energy_of_free_electrons_eV": null, "polarisation_of_plasmon_and_onset": "none, as they are those of the mean ε", "lowest_plasmon_eV": null, "interband_onset_eV": 0.87, "reflectance_percent": {"450 nm": 18, "550 nm": 33, "633 nm": 40, "650 nm": 40}, "permittivity_at_633_nm": {"ε1": 4.8, "ε2": 12}, "dip_in_reflectance": {"wavelength_nm": 500, "reflectance_percent": 10}, "interband_ε2": {"0.5 eV": 0.95, "0.75 eV": 0.7, "1 eV": 1.5, "1.25 eV": 4.0, "1.5 eV": 6.7, "2 eV": 12, "3 eV": 2.5, "5 eV": 2.5}, "colour_CIELAB": {"L*": 63, "a*": 16, "b*": 24, "C*": 29}, "sunlight_absorbed_by_an_opaque_piece_percent": 69, "daylight_through_a_10_nm_film_percent": 63, "width_of_hyperbolic_range_eV": 0.0, "absorption_of_a_small_sphere_in_water_um2_per_um3": {"400 to 700 nm": 13, "700 to 1350 nm": 2.7}, "mean_interband_ε2_from_800_to_2500_nm": 2.6}, "structure": {"cell": {"a": 6.422, "c": 6.061}, "sites": [["Ga", "4a", 0, 0, 0], ["Os", "4a", 0, 0, 0.4896], ["O", "8b", 0, 0.1968, 0.2493], ["O", "8b", 0, 0.1942, 0.7397]], "relaxed_in": "r²SCAN", "starting_structure": "a calculated one, made by putting other elements into a structure from the Materials Project or the Crystallography Open Database and relaxing it with the learned potential PET-OMat"}, "ground_state": {"method": "r²SCAN", "program": "dft", "energy_above_hull_meV_per_atom": 4, "magnetic_order": "antiferromagnetic"}, "notes_on_the_results": {"notes": ["In this method it is a semimetal, whose few free carriers depend on how the Fermi level is smeared. Their plasma energy comes out about 0.2 eV, which is too rough to count as a value, and the plasmon gets none either.", "Up to 8 eV, the mean ε₂ of the transitions between bands has local peaks of 12 at 1.9 eV and 7.3 at 3.5 eV. It first reaches 1 at 0.87 eV.", "At 633 nm, by axis, ε is 3.2 + 14i across c and 8.0 + 8.0i along c. Depending on the polarisation, it reflects 44% across c and 33% along c, a contrast of 11 points.", "Between 0.5 and 5 eV, a small sphere of it in water absorbs with its most prominent peak at 2.24 eV, where its cross-section for each volume is 41 μm² per μm³ and ε is −2.0 + 3.9i for the polarisation that absorbs most. The sphere's plasmon needs ε₁ near −3.5 and a small ε₂.", "From 2.04 eV to 2.34 eV, ε₁ is negative for one polarisation and positive for another. But to count as hyperbolic it has to be larger in size than ε₂ in both, and no such range is 0.05 eV wide. Within that stretch it comes nearest at 2.20 eV, where ε is −2.9 + 5.2i across c and 3.0 + 5.2i along c."]}, "run_times": {"this_property": ["r²SCAN single point with independent-particle optics (12 atoms, 9×9×9 k-mesh, 106 bands, k·p interpolation between the k-points, spin-polarised): 95 s on 16 vCPUs (Intel Xeon)."]}}